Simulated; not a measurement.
{"formula": "Sc2Ru12Si7", "space_group": "P-6", "property": "electric field gradients and quadrupole couplings", "method": {"name": "r²SCAN", "program": "dft", "known_error": "In our tests on 74 crystals, 83 quadrupole couplings of various elements lay typically 10% from the measured ones, and within 25% four times in five, though small ones can be far off."}, "notes": ["The gradients are for atoms at rest. Vzz is the tensor's principal value of largest size. A coupling is the size of eQVzz/h, for the isotope's tabulated quadrupole moment Q (Stone, IAEA, INDC(NDS)-0833, 2021). A site's number counts its element's sites in the structure's order."], "caution": "Some of these results are doubtful; see the notes after them.", "structure": {"cell": {"a": 9.46, "c": 3.891}, "sites": [["Sc", "1a", 0, 0, 0], ["Sc", "1d", "1/3", "2/3", 0.5], ["Ru", "3j", 0.0965, 0.39, 0], ["Ru", "3j", 0.3879, 0.2107, 0], ["Ru", "3k", 0.0512, 0.7654, 0.5], ["Ru", "3k", 0.5543, 0.1248, 0.5], ["Si", "1e", "2/3", "1/3", 0], ["Si", "3j", 0.0789, 0.6251, 0], ["Si", "3k", 0.2644, 0.0429, 0.5]], "relaxed_in": "r²SCAN", "starting_structure": "a calculated one from the Alexandria database"}, "values": {"sites": {"Sc1": {"Vzz_1e21_V_per_m2": 0.68, "asymmetry": 0.0, "Vzz_axis": "along c", "isotope": "45Sc", "quadrupole_coupling_size_MHz": 3.63, "highest_NQR_line_MHz": 0.777}, "Sc2": {"Vzz_1e21_V_per_m2": -0.3, "asymmetry": 0.0, "Vzz_axis": "along c", "isotope": "45Sc", "quadrupole_coupling_size_MHz": 1.62, "highest_NQR_line_MHz": 0.347}, "Ru1": {"Vzz_1e21_V_per_m2": 3.52, "asymmetry": 0.68, "isotope": "101Ru", "quadrupole_coupling_size_MHz": 39.1, "highest_NQR_line_MHz": 10.9}, "Ru2": {"Vzz_1e21_V_per_m2": 3.91, "asymmetry": 0.8, "isotope": "101Ru", "quadrupole_coupling_size_MHz": 43.5, "highest_NQR_line_MHz": 11.9}, "Ru3": {"Vzz_1e21_V_per_m2": 6.89, "asymmetry": 0.82, "isotope": "101Ru", "quadrupole_coupling_size_MHz": 76.7, "highest_NQR_line_MHz": 20.9}, "Ru4": {"Vzz_1e21_V_per_m2": -7.8, "asymmetry": 0.88, "isotope": "101Ru", "quadrupole_coupling_size_MHz": 86.7, "highest_NQR_line_MHz": 23.4}, "Si1": {"Vzz_1e21_V_per_m2": 2.29, "asymmetry": 0.0}, "Si2": {"Vzz_1e21_V_per_m2": -2.57, "asymmetry": 0.8}, "Si3": {"Vzz_1e21_V_per_m2": 1.53, "asymmetry": 0.77}}}, "ground_state": {"method": "r²SCAN", "program": "dft", "energy_above_hull_meV_per_atom": 93, "magnetic_order": "none"}, "notes_on_the_results": {"notes": ["At Ru1, Ru2, Ru3, Ru4, Si1, Si2 and Si3, a coarser mesh of k-points may change the gradient by up to a quarter, or by 0.04 × 10²¹ V/m² where it is small.", "Where the asymmetry is near 1, Vzz's sign and axis say little."]}, "run_times": {"this_property": ["r²SCAN single point with electric field gradients, 2 runs (21 atoms): 22 s (351 k-points) and 45 s (784 k-points) on 16 vCPUs (AMD EPYC)."]}}